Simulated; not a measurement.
{"reaction": "[Al(H₂O)₆]³⁺ + C₆H₄NO₂⁻ ⇌ [Al(C₆H₄NO₂)(H₂O)₄]²⁺ + 2 H₂O", "what": "Binding of C₆H₄NO₂⁻, to give Al(III) with 1 × picolinate, at a net charge of +2", "ligand": {"name": "picolinate", "as_a_neutral_molecule": "C₆H₅NO₂", "SMILES_without_its_movable_protons,_and_with_its_donors_numbered": "[n:1]1ccccc1C([O-:2])=[O:3]"}, "about": "An equilibrium in water at 25 °C and infinite dilution, of the sort that decides what wet etches, cleans and polishes dissolve and keep in solution. A complex here has one central atom, and is given in its lowest form found, with whatever number of bound waters that has. Ions and ligands are crossed to fill series, so many of these species would really precipitate, polymerise or react further, or form too slowly to be seen, and none of that is considered.", "series": ["Binding of C₆H₄NO₂⁻, to give M(III) with 1 × picolinate, at a net charge of +2", "Binding of L, with a charge of −1, to give Al(III) with 1 × L, at a net charge of +2", "Binding of C₆H₄NO₂⁻, to give Al(III) with n × picolinate, at a net charge of +3 − n"], "method": {"solvent": "There are two models of the water, both inside a continuum. The fuller one gives each solute 12 explicit outer waters, beyond any that are bound to its centre. The other has no outer waters. The continuum has no hydrogen bonds, and hydrates small or highly charged ions too weakly, so without outer waters a reaction that neutralises charge is often too favourable by many powers of ten.", "structures": "The learned potential OrbMol-v2, with a cheap continuum and corrections from DFT, searched the number of bound waters, the donors, the protons' places, the shape and the conformation. The lowest forms were then relaxed in B3LYP-D4 by PySCF, in C-PCM water with SMD's radii, with def2-SVP on H to F, def2-TZVP on heavier atoms (less the main groups' f functions), and diffuse functions on N, chalcogens and halogens. They were ranked by their free energy in ωB97M-V, the main method, less 8 kJ/mol for each bound water, which is our estimate of its gain from outer waters. The lowest was given outer waters, as were any close second and any likely form with one or two more bound waters, which may last only among outer ones. The lowest of those was then taken, by that method and the potential's vibrations, or by DFT's own where those were in doubt. It's used in every method. The model with no outer waters uses the form from which that cluster was begun, which needn't be its own lowest. Except under its clusters, a species is described below as it is with no outer waters.", "outer_waters": "The learned potential searched about 250 arrangements of the outer waters on that form, and B3LYP-D4 relaxed the whole of the likeliest cluster in which the solute keeps its protons and ligands. Its vibrations are from one-sided differences of DFT's forces, less the potential's estimate of their anharmonic error. A solute X has the chemical potential of X(H₂O)₁₂, less that of (H₂O)₁₂ at a twelfth of the liquid's concentration. One minimum so stands for the liquid's many arrangements. Bound waters may come off as it relaxes, which leaves more than 12 outer ones, and those further ones are subtracted at water's own chemical potential. The solute's conformation isn't searched again among the waters, so it may keep an inner hydrogen bond that they would really open. A free ligand, or an ion with only water's ligands, usually has the mean of two or three independent searches. Any CCSD(T) value with outer waters is ωB97M-V's, plus what CCSD(T) changes in the reaction without them, in which each proton is for this counted as H₃O⁺ less H₂O. There is none if a species has another form among the waters.", "free_energies": "All methods share the terms for nuclear motion: a rigid rotor with B3LYP-D4's unscaled harmonic vibrations, from differences of its forces, with Grimme's free-rotor entropy for modes under about 100 cm⁻¹. Small imaginary wavenumbers, which waters' nearly free turns often give, count as real. The terms include the spin's multiplicity and the symmetry number, which for a complex and its clusters is that of its donors on the nearest ideal polyhedron, halved if it's chiral and its ligand isn't. A linear complex has the whole molecule's, if that is larger. Other forms, conformers and orbital degeneracy aren't counted. Solutes are at 1 mol/L, and water is the pure liquid.", "energies": "Final energies are single points by PySCF, in the def2-TZVPD basis with density fitting, in SMD's continuum of water at 25 °C, with SMD18's radii for Br and I and at least 2 Å for each metal. Elements past Kr have def2's scalar-relativistic core potentials, and there is no other relativity, no spin–orbit coupling and no counterpoise correction. The second continuum is C-PCM, with 1.2 times the van der Waals radii (1.32 Å for H, and at least 2.4 Å for metals) and no surface tensions. The values in a vacuum are on the same structures. There most ions with two or more negative charges don't bind their last electrons, which only the basis holds in. CCSD(T) is a composite estimate of its basis limit in a vacuum, with ωB97M-V's solvation energy added: Hartree–Fock in quadruple zeta, MP2's correlation extrapolated from triple and quadruple zeta (both by PySCF), and Psi4's DLPNO-CCSD(T) less its local MP2 in triple zeta, with its normal cut-offs, but for a tight one on pairs and looser ones on triples. The bases are jun-cc-pV(n+d)Z for H, B to F and Al to Cl, cc-pwCVnZ for the d block, and aug-cc-pwCVnZ less its highest diffuse shell for the heavier p block, with core potentials from Cu on. The d block's outer cores and the heavier p block's d shells are correlated, and other cores are frozen. On 14 small reactions of ours, the local approximation was 0.014 eV (0.6% of their mean size) from canonical CCSD(T) on average, and at most 0.04 eV (3%), and bound every complex a little too weakly.", "water": "With outer waters, a water molecule's chemical potential is the step from (H₂O)₁₂ to (H₂O)₁₃, by the means of about 16 searches of each. Without them, it's that of one molecule in the continuum, at 55.34 mol/L.", "properties": "Charges, spins and Wiberg's bond orders are of ωB97M-V's orbitals in SMD, in intrinsic atomic orbitals that are built on the free atoms' Hartree–Fock orbitals. The frontier levels are that calculation's too, where the lowest empty one is often a diffuse state, and the dipole is about the centre of mass.", "tests": "Of 464 species that were searched again with twice the starts, 13 came out over 14 kJ/mol lower with outer waters, which is 2.5 powers of ten in a constant, and 13 as much higher. The largest fall was 25 kJ/mol. Of 925 searches of outer waters on ions that had several, 1 ended over 25 kJ/mol above their middle one, or the lower of two. Such a stray is left out, but wouldn't be noticed in a complex with a ligand, which nearly always has only one. In 189 reactions with no outer waters, ωB97M-V/def2-QZVPPD was 2.9 kJ/mol from the main method on average (4.2% of their free energies' mean size). In 189 reactions with no outer waters, ωB97M-V by Psi4 was 0.9 kJ/mol from the main method on average (1.3% of their free energies' mean size).", "runs": "The runs below include those on rival forms, whose warnings needn't apply to the forms that are used."}, "results": [{"model": "with 12 outer waters", "equation": "[Al(H₂O)₆]³⁺ + C₆H₄NO₂⁻ ⇌ [Al(C₆H₄NO₂)(H₂O)₄]²⁺ + 2 H₂O", "known_error": "Against 553 binding constants that were measured, or follow from measured constants, ωB97M-V's values with 12 outer waters were 2.5 powers of ten off on average (50% of their mean size), with a mean error of +1.8. The other methods' average misses were: PBE0-D3(BJ) 3.3, r²SCAN-D4 2.9, CCSD(T) 2.5 (on 131). Between like-charged cases that differ only in the ion or the ligand, the 2741 changes were off by 67% of their measured mean size, and 92% of the 1754 of a power of ten or more had the right sign. Within one oxidation state, the 2708 changes were off by 67% of their measured mean size, and 92% of the 1736 of a power of ten or more had the right sign. The check of ωB97M-V, whose marks were 2 powers of ten, 50% and 85%, was missed. For the 172 with a ligand that we class, like this one, as binding by two donors, the mean error was +2.3, with a standard deviation of 1.8. For the 51 with this case's charges, the mean error was +0.3, with a standard deviation of 2.1. For the 10 with this ion, the mean error was +3.8, with a standard deviation of 4.7. For the 3 with this ligand, the mean error was +1.9.", "scatter": "Independent searches of one solute's outer waters scatter by about 6 kJ/mol, which here is a standard deviation of about 1.3 in the value.", "log₁₀ K of binding": {"ωB97M-V": 6.6, "PBE0-D3(BJ)": 8.7, "r²SCAN-D4": 6.5, "CCSD(T)": 7.0}, "agreement": "The 4 methods agree in sign, and span 2.2, or 33% of ωB97M-V's value. They share the structures and the model of the water, whose errors aren't in that spread."}, {"model": "with no outer waters", "equation": "[Al(H₂O)₆]³⁺ + C₆H₄NO₂⁻ ⇌ [Al(C₆H₄NO₂)(H₂O)₄]²⁺ + 2 H₂O", "known_error": "Against 553 binding constants that were measured, or follow from measured constants, ωB97M-V's values with no outer waters were 9.3 powers of ten off on average (185% of their mean size), with a mean error of +9.3. The other methods' average misses were: PBE0-D3(BJ) 10.0, r²SCAN-D4 10.1, LC-ωPBE-D3(BJ) 10.4, CCSD(T) 9.1 (on 188). Between like-charged cases that differ only in the ion or the ligand, the 2741 changes were off by 121% of their measured mean size, and 93% of the 1754 of a power of ten or more had the right sign. Within one oxidation state, the 2708 changes were off by 120% of their measured mean size, and 93% of the 1736 of a power of ten or more had the right sign. The check of ωB97M-V, whose marks were 2 powers of ten, 50% and 85%, was missed. For the 172 with a ligand that we class, like this one, as binding by two donors, the mean error was +9.8, with a standard deviation of 4.6. For the 51 with this case's charges, the mean error was +10.5, with a standard deviation of 5.4. For the 10 with this ion, the mean error was +20.4, with a standard deviation of 11.9. For the 3 with this ligand, the mean error was +7.0.", "log₁₀ K of binding": {"ωB97M-V": 17.1, "PBE0-D3(BJ)": 18.1, "r²SCAN-D4": 17.0, "LC-ωPBE-D3(BJ)": 18.7, "CCSD(T)": 17.5}, "agreement": "The 5 methods agree in sign, and span 1.7, or 10% of ωB97M-V's value. They share the structures and the model of the water, whose errors aren't in that spread.", "in_another_continuum": {"ωB97M-V in C-PCM": 25.1}}], "free_energy's_parts_kJ_per_mol": {"ωB97M-V energy in a vacuum": -1312.2, "ωB97M-V SMD solvation": 1228.6, "B3LYP-D4 nuclear motion, with spin and symmetry": -14.3, "total with no outer waters": -97.9, "ωB97M-V change to the model with outer waters": 60.1, "total with 12 outer waters": -37.8}, "species": [{"species": "[Al(H₂O)₆]³⁺", "spin": "singlet", "coordination_number": 6, "shape": "octahedral", "bonds_to_the_centre": [{"donor": "H₂O", "B3LYP-D4_lengths_Å": [1.901, 1.901, 1.902, 1.902, 1.902, 1.903], "ωB97M-V_bond_orders": [0.38, 0.38, 0.38, 0.38, 0.37, 0.38]}], "ωB97M-V_charges_e": {"Al": 1.6, "H₂O, on average": 0.23}, "most_positive_proton": {"on": "O", "ωB97M-V_charge_e": 0.462, "B3LYP-D4_bond_length_Å": 0.973}, "ωB97M-V_levels_eV": {"highest filled": -13.354, "lowest empty": 0.156}, "ωB97M-V_dipole_D": 2.11, "ωB97M-V_SMD_solvation_energy_kJ_per_mol": -1971.8, "CCSD_T1_diagnostic": 0.008, "B3LYP-D4_zero_point_energy_kJ_per_mol": 400.5, "B3LYP-D4_symmetric_stretch_of_the_bonds_to_the_centre_cm⁻¹": 475, "symmetry_number": 24, "searched": {"relaxations by the learned potential": 264, "constitutions ranked by DFT": 7, "forms that DFT began to relax": 2}, "its_clusters_with_outer_waters": [{"hydrogen_bonds_given_to_the_outer_waters": 12, "hydrogen_bonds_taken_from_them": 1, "ωB97M-V_charge_on_them_e": 1.05, "B3LYP-D4_bonds_to_the_centre_Å": {"H₂O": [1.897, 1.899, 1.904, 1.906, 1.91, 1.936]}, "ωB97M-V_chemical_potential_less_that_with_no_outer_waters_kJ_per_mol": -100.9}, {"hydrogen_bonds_given_to_the_outer_waters": 12, "hydrogen_bonds_taken_from_them": 1, "ωB97M-V_charge_on_them_e": 1.06, "B3LYP-D4_bonds_to_the_centre_Å": {"H₂O": [1.897, 1.903, 1.908, 1.912, 1.913, 1.917]}, "ωB97M-V_chemical_potential_less_that_with_no_outer_waters_kJ_per_mol": -102.1}, {"hydrogen_bonds_given_to_the_outer_waters": 12, "hydrogen_bonds_taken_from_them": 1, "ωB97M-V_charge_on_them_e": 1.04, "B3LYP-D4_bonds_to_the_centre_Å": {"H₂O": [1.903, 1.906, 1.907, 1.907, 1.916, 1.925]}, "ωB97M-V_chemical_potential_less_that_with_no_outer_waters_kJ_per_mol": -100.4}]}, {"species": "C₆H₄NO₂⁻", "spin": "singlet", "ωB97M-V_most_negative_donor's_charge_e": -0.77, "ωB97M-V_levels_eV": {"highest filled": -9.471, "lowest empty": 0.878}, "ωB97M-V_dipole_D": 15.02, "ωB97M-V_SMD_solvation_energy_kJ_per_mol": -305.9, "CCSD_T1_diagnostic": 0.015, "B3LYP-D4_zero_point_energy_kJ_per_mol": 238.0, "symmetry_number": 1, "searched": {"relaxations by the learned potential": 176, "constitutions ranked by DFT": 1, "forms that DFT began to relax": 3}, "its_clusters_with_outer_waters": [{"hydrogen_bonds_given_to_the_outer_waters": 0, "hydrogen_bonds_taken_from_them": 5, "ωB97M-V_charge_on_them_e": -0.36, "ωB97M-V_chemical_potential_less_that_with_no_outer_waters_kJ_per_mol": -7.6}, {"hydrogen_bonds_given_to_the_outer_waters": 0, "hydrogen_bonds_taken_from_them": 6, "ωB97M-V_charge_on_them_e": -0.41, "ωB97M-V_chemical_potential_less_that_with_no_outer_waters_kJ_per_mol": -10.1}, {"hydrogen_bonds_given_to_the_outer_waters": 0, "hydrogen_bonds_taken_from_them": 5, "ωB97M-V_charge_on_them_e": -0.38, "ωB97M-V_chemical_potential_less_that_with_no_outer_waters_kJ_per_mol": -8.5}]}, {"species": "[Al(C₆H₄NO₂)(H₂O)₄]²⁺", "spin": "singlet", "coordination_number": 6, "shape": "octahedral", "opposite_each_other": ["H₂O and H₂O", "H₂O and carboxyl O of C₆H₄NO₂", "H₂O and ring N of C₆H₄NO₂"], "bonds_to_the_centre": [{"donor": "carboxyl O of C₆H₄NO₂", "B3LYP-D4_lengths_Å": [1.853], "ωB97M-V_bond_orders": [0.43]}, {"donor": "ring N of C₆H₄NO₂", "B3LYP-D4_lengths_Å": [1.987], "ωB97M-V_bond_orders": [0.38]}, {"donor": "H₂O", "B3LYP-D4_lengths_Å": [1.902, 1.91, 1.939, 1.941], "ωB97M-V_bond_orders": [0.38, 0.37, 0.36, 0.36]}], "ωB97M-V_charges_e": {"Al": 1.52, "C₆H₄NO₂": -0.43, "H₂O, on average": 0.23}, "most_positive_proton": {"on": "O", "ωB97M-V_charge_e": 0.46, "B3LYP-D4_bond_length_Å": 0.972}, "ωB97M-V_levels_eV": {"highest filled": -10.334, "lowest empty": -0.185}, "ωB97M-V_dipole_D": 24.51, "ωB97M-V_SMD_solvation_energy_kJ_per_mol": -987.5, "CCSD_T1_diagnostic": 0.0122, "B3LYP-D4_zero_point_energy_kJ_per_mol": 515.4, "symmetry_number": 1, "searched": {"relaxations by the learned potential": 220, "constitutions ranked by DFT": 22, "forms that DFT began to relax": 9}, "other_forms": [{"form": "[Al(C₆H₅NO₂)(OH)(H₂O)₄]²⁺", "spin": "singlet", "shape": "octahedral", "donors": {"carboxyl O of C₆H₅NO₂": 1, "OH": 1, "H₂O": 4}, "the_ligands'_movable_protons_are_on": {"ring N": 1}, "free_energy_above_it_with_no_outer_waters_kJ_per_mol": {"ωB97M-V": 21.9, "PBE0-D3(BJ)": 21.8, "r²SCAN-D4": 14.0, "LC-ωPBE-D3(BJ)": 26.8}}], "B3LYP-D4_harmonic_wavenumbers_cm⁻¹": "63 72 99 125 133 137 164 184 193 201 210 215 226 238 272 280 292 313 317 335 348 370 388 436 466 467 501 510 543 556 676 700 707 718 719 733 741 783 846 878 937 1013 1052 1056 1072 1114 1154 1196 1300 1331 1384 1476 1509 1586 1595 1603 1604 1626 1664 1712 3211 3226 3234 3236 3726 3728 3729 3734 3797 3799 3799 3807", "B3LYP-D4_atoms_Å": "Al 0.000 0.000 0.000; N -1.787 0.866 -0.060; C -2.088 2.168 -0.168; C -3.412 2.604 -0.192; C -4.438 1.663 -0.101; C -4.116 0.306 0.011; C -2.775 -0.052 0.027; C -2.277 -1.474 0.141; O -0.983 -1.564 0.139; O -3.049 -2.424 0.226; H -1.249 2.862 -0.236; H -3.626 3.670 -0.282; H -5.483 1.980 -0.118; H -4.884 -0.464 0.084; O 0.989 1.627 -0.146; O 0.050 0.250 1.924; O 1.591 -1.042 0.052; O 0.028 -0.083 -1.937; H 2.456 -0.646 0.254; H 1.429 1.911 -0.965; H -0.281 1.063 2.343; H 0.793 -0.468 -2.397; H -0.299 0.650 -2.486; H 1.445 2.042 0.606; H 0.826 -0.040 2.434; H 1.583 -1.945 0.412", "forms_compared_with_outer_waters": {"about": "Each is from its own search, and as DFT left it. Their free energies are by ωB97M-V and the learned potential's vibrations, and are unsure by about 10 kJ/mol. ", "forms": [{"form": "[Al(C₆H₄NO₂)(H₂O)₄]²⁺", "spin": "singlet", "shape": "octahedral", "donors": {"ring N of C₆H₄NO₂": 1, "carboxyl O of C₆H₄NO₂": 1, "H₂O": 4}, "free_energy_kJ_per_mol": 0}, {"form": "[Al(C₆H₅NO₂)(OH)(H₂O)₄]²⁺", "spin": "singlet", "shape": "octahedral", "donors": {"carboxyl O of C₆H₅NO₂": 1, "OH": 1, "H₂O": 4}, "the_ligands'_movable_protons_are_on": {"ring N": 1}, "free_energy_kJ_per_mol": 22}]}, "its_clusters_with_outer_waters": [{"hydrogen_bonds_given_to_the_outer_waters": 8, "hydrogen_bonds_taken_from_them": 2, "ωB97M-V_charge_on_them_e": 0.63, "B3LYP-D4_bonds_to_the_centre_Å": {"carboxyl O of C₆H₄NO₂": [1.899], "ring N of C₆H₄NO₂": [2.033], "H₂O": [1.876, 1.893, 1.898, 1.926]}, "ωB97M-V_chemical_potential_less_that_with_no_outer_waters_kJ_per_mol": -67.9}], "the_first_cluster's_B3LYP-D4_atoms_Å": "Al 0.000 0.000 0.000; N -1.744 0.860 -0.592; C -1.931 2.074 -1.122; C -3.205 2.533 -1.461; C -4.306 1.705 -1.237; C -4.104 0.438 -0.680; C -2.804 0.055 -0.375; C -2.441 -1.280 0.219; O -1.172 -1.439 0.401; O -3.307 -2.117 0.487; H -1.040 2.684 -1.273; H -3.322 3.527 -1.893; H -5.313 2.040 -1.492; H -4.931 -0.244 -0.487; O 0.999 1.575 -0.353; O -0.316 0.673 1.777; O 1.484 -1.012 0.543; O 0.246 -0.571 -1.788; H 2.406 -0.865 0.191; H 1.753 1.593 -1.011; H 0.234 1.429 2.084; H 1.051 -1.099 -2.069; H 0.034 0.050 -2.544; H 1.245 2.156 0.409; H -0.397 0.014 2.535; H 1.504 -1.643 1.314; O -0.133 1.005 -3.877; H -0.200 1.936 -3.618; H 0.792 0.890 -4.199; O 3.083 1.623 -1.979; H 2.935 1.276 -2.896; H 3.529 2.478 -2.073; O -0.514 -1.122 3.677; H 0.190 -1.765 3.424; H -0.271 -0.804 4.560; O 0.337 -5.571 -1.342; H -0.493 -5.758 -1.805; H 0.081 -5.008 -0.568; O 2.499 0.342 -4.302; H 3.070 0.301 -5.083; H 2.529 -0.552 -3.877; O -0.303 -4.048 0.834; H -0.568 -3.138 0.570; H -1.127 -4.393 1.255; O 2.166 -4.474 -3.036; H 2.988 -4.968 -2.893; H 1.510 -4.873 -2.407; O 1.337 2.832 2.008; H 2.187 2.790 2.474; H 0.989 3.723 2.174; O 1.339 -2.772 2.526; H 0.813 -3.439 2.011; H 2.115 -3.230 2.882; O 2.399 -1.819 -2.658; H 2.349 -2.805 -2.777; H 3.068 -1.640 -1.966; O 3.832 -0.606 -0.596; H 4.680 -0.628 -0.128; H 3.764 0.276 -1.033; O -2.837 -4.521 1.778; H -2.952 -4.388 2.731; H -3.043 -3.647 1.369"}], "run_times": ["a search by a learned potential (OrbMol-v2, with a cheap continuum), with single points by B3LYP-D4 in C-PCM water in PySCF, 3 runs (3 to 22 atoms): 18 to 154 s each on 8 vCPUs (AMD EPYC, Intel Xeon).", "relaxation of the likeliest forms by B3LYP-D4 in C-PCM water, in PySCF, 3 runs (19 to 29 atoms): 171 to 1,177 s each on 8 vCPUs (AMD EPYC).", "a search by a learned potential (OrbMol-v2, with a cheap continuum), with single points and forces by B3LYP-D4 in C-PCM water in PySCF (22 atoms): 209 s on 8 vCPUs (AMD EPYC).", "relaxation of the likeliest forms by B3LYP-D4 in C-PCM water, in PySCF, 2 runs (3 to 13 atoms): 17 to 186 s each on 4 vCPUs (AMD EPYC).", "vibrations by B3LYP-D4 in C-PCM water, in PySCF, 2 runs (3 to 13 atoms): 5 to 374 s each on 4 vCPUs (AMD EPYC).", "def2-TZVPD single points in PySCF, in four functionals in SMD water, and in ωB97M-V also in C-PCM and a vacuum, 4 runs (3 to 19 atoms): 11 to 434 s each on 4 vCPUs (AMD EPYC).", "vibrations by B3LYP-D4 in C-PCM water, in PySCF, 4 runs (19 to 29 atoms): 289 to 1,387 s each on 16 vCPUs (AMD EPYC, Intel Xeon).", "a search of outer waters by a learned potential (OrbMol-v2, with a cheap continuum), 8 runs (49 to 65 atoms): 709 to 1,843 s each on 32 vCPUs (AMD EPYC, Intel Xeon).", "relaxation with outer waters by B3LYP-D4 in C-PCM water, in PySCF, 6 runs (49 to 55 atoms): 601 to 1,426 s each on 16 vCPUs (AMD EPYC).", "vibrations with outer waters by B3LYP-D4 in C-PCM water, in PySCF, 15 runs (49 to 62 atoms): 1,130 to 2,748 s each on 32 vCPUs (AMD EPYC, Intel Xeon).", "def2-TZVPD single points in PySCF, in three functionals in SMD water, 6 runs (49 to 55 atoms): 785 to 2,255 s each on 16 vCPUs (AMD EPYC, Intel Xeon).", "a search by a learned potential (OrbMol-v2, with a cheap continuum), with single points and forces by B3LYP-D4 in C-PCM water in PySCF (29 atoms): 781 s on 16 vCPUs (AMD EPYC).", "def2-TZVPD single points in PySCF, in four functionals in SMD water, and in ωB97M-V also in C-PCM and a vacuum, 5 runs (26 to 29 atoms): 663 to 895 s each on 8 vCPUs (AMD EPYC).", "relaxation with outer waters by B3LYP-D4 in C-PCM water, in PySCF, 2 runs (62 to 65 atoms): 518 to 1,018 s each on 32 vCPUs (AMD EPYC).", "def2-TZVPD single points in PySCF, in three functionals in SMD water, 2 runs (62 to 65 atoms): 1,052 to 1,095 s each on 32 vCPUs (AMD EPYC, Intel Xeon)."]}